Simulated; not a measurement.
{"formula": "K2MnU3O11", "space_group": "R-3c", "property": "a calculation that gave no result", "of": {"calculation": "magnetocrystalline anisotropy", "settings": {"functional": "r2SCAN", "self-consistent": true}}, "method": {"name": "magnetocrystalline anisotropy, for the crystal as relaxed in r²SCAN+U (U = 1.7 eV on Mn and 1 eV on uranium)", "program": "dft"}, "notes": ["The remaining notes are on the crystal's structure and ground state.", "In our tests on oxides of divalent Mn or Ni, the gap in r²SCAN with a U was mostly too narrow, by up to 1.8 eV.", "With spin–orbit coupling a gap in r²SCAN+U is usually too narrow, so it needn't be nearer the real one than the gap without.", "r²SCAN+U can choose the wrong magnetic order, or give one to a crystal that really has none."], "caution": "The crystal's structure or ground state is in some doubt; see the notes after the results.", "structure": {"cell": {"a": 6.841, "c": 36.893}, "sites": [["K", "12c", 0, 0, 0.1715], ["Mn", "6b", 0, 0, 0], ["U", "18e", 0.364, 0, 0.25], ["O", "12c", 0, 0, 0.0948], ["O", "18e", 0.7482, 0, 0.25], ["O", "36f", 0.0185, 0.2796, 0.5323]], "relaxed_in": "r²SCAN+U (U = 1.7 eV on Mn and 1 eV on uranium)", "starting_structure": "a measured one from the Crystallography Open Database"}, "ground_state": {"method": "r²SCAN+U", "program": "dft", "energy_above_hull_meV_per_atom": 0, "magnetic_order": "ferromagnetic"}, "notes_on_the_results": {"notes": ["The anisotropy is not settled, since letting the spins cant changes it by more than their canting explains, as where the runs fill the orbitals in different ways. The finest k-mesh has 25 points, with a smearing of 0.05 eV.", "The remaining notes are on the crystal's structure and ground state.", "The ground state's band edges weren't searched for again with spin–orbit coupling, so its gap with that may be too wide."]}, "run_times": {"this_calculation": ["r²SCAN single point with force-theorem magnetic anisotropy, stopped by an error, 3 runs (34 atoms, 25 k-points, spin-polarised): 49 s to 2.1 min each on 16 vCPUs (AMD EPYC), summing to 3.9 min.", "r²SCAN single point (34 atoms, 25 k-points, spin-polarised): 67 s on 4 vCPUs (AMD EPYC).", "pymatgen, Ewald sums of magnetic dipoles: 1 s on 4 vCPUs (AMD EPYC).", "r²SCAN+SOC single point, 4 runs (34 atoms, 25 k-points): 2.7 to 6.5 min each on 16 vCPUs (AMD EPYC), summing to 19 min.", "Together these used 6.1 vCPU-hours."]}}